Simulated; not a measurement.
{"formula": "Fe5O(PO4)3", "space_group": "P2_1/m", "property": "relaxed structure and formation energy", "method": {"name": "r²SCAN+U (U = 2.5 eV on Fe)", "program": "dft", "known_error": "On oxides and halides with a U in our tests, it missed measured formation enthalpies by 0.03 eV per atom and volumes by 1% on average. Its competing phases and elements may have used any of our builds. Put on one zero, their energies agreed within 0.13 meV per atom in nine of ten, but about one magnetic run in fifty ended in another state."}, "notes": ["The hull is built from a list of measured and predicted phases of these elements, in the same method. Most of those were relaxed by a learned potential and then loosely by DFT, which in a few left the potential's cell as it was.", "The energies of the metals with a U, and of O₂, F₂ and Cl₂, each have a shift that is fitted to measured formation enthalpies.", "A label such as Fe1 counts that element's sites, in the structure's order.", "The formation energy is relative to Fe's fitted energy, black P (measured enthalpies usually start from red P or else from white P, which lies higher) and O₂'s fitted energy.", "Its gap is called direct or indirect in the zone of the magnetic cell, which is twice as large as the crystal's primitive cell and folds its bands.", "In our tests on oxides, the gap in r²SCAN with a U missed measured ones by 0.5 eV on average, and was about as often too wide as too narrow.", "r²SCAN+U can choose the wrong magnetic order, or give one to a crystal that really has none."], "caution": "Some of these results are doubtful; see the notes after them.", "values": {"formation_energy_eV_per_atom": -2.076, "energy_above_hull_meV_per_atom": 51, "band_gap_eV": 1.1, "gap_is_direct": true, "least_direct_gap_eV": 1.1, "density_g_per_cm3": 3.74, "volume_Å3_per_atom": 12.27, "magnetic_order": "antiferromagnetic", "kind_of_order_is_decided_in_this_method": true, "net_moment_μB_per_formula_unit": 0.0, "dimensions_of_bonding": 3, "is_polar": false, "nearest_neighbours_Å": {"P–O": 1.5, "Fe–O": 1.9}, "neighbours": {"Fe1": "5 O at 1.90 to 2.04 Å [FeO₅ trigonal bipyramid]", "Fe2": "5 O (3 at 1.91 to 1.97 and 2 at 2.46 to 2.50 Å)", "Fe3": "5 O at 1.99 to 2.29 Å [distorted FeO₅ trigonal bipyramid]", "Fe4": "6 O at 1.99 to 2.31 Å [FeO₆ octahedron, uneven bonds, angles 76 to 111°]", "P1, P2 and P3": "4 O at 1.50 to 1.61 Å", "O1, O7 and O9": "1 P at 1.50 to 1.52 Å and 1 Fe at 1.90 to 1.97 Å (P–O–Fe 152 to 178°)", "O2 and O10": "1 P at 1.54 to 1.57 Å and 2 Fe at 1.98 to 2.19 Å", "O3": "4 Fe (1 at 1.92, 2 at 1.99 and 1 at 2.04 Å)", "O4 and O5": "1 P at 1.55 to 1.61 Å and 3 Fe (2 at 2.06 to 2.18 and 1 at 2.46 to 2.50 Å)", "O6": "1 P at 1.55 Å and 3 Fe (2 at 2.25 and 1 at 2.29 Å)", "O8": "1 P at 1.56 Å and 2 Fe at 2.04 and 2.31 Å"}, "shortest_distances_of_other_pairs_Å": {"Fe–Fe": 3.08}, "lowest_mixture_of_other_formulas": [{"formula": "Fe3(PO4)2", "space_group": "P2_1/c", "share_of_atoms": 0.774, "formation_energy_eV_per_atom": -2.156, "structure_is_from": "the Materials Project"}, {"formula": "Fe7(PO4)6", "space_group": "P-1", "share_of_atoms": 0.147, "formation_energy_eV_per_atom": -2.199, "structure_is_from": "the Materials Project"}, {"formula": "Fe2O3", "space_group": "R-3c", "share_of_atoms": 0.079, "formation_energy_eV_per_atom": -1.703, "structure_is_from": "the Materials Project"}], "energy_above_that_mixture_meV_per_atom": 51}, "structure": {"cell": {"a": 8.51, "b": 6.219, "c": 9.781, "beta": 95.27}, "sites": [["Fe", "2e", 0.0872, 0.25, 0.1197], ["Fe", "2e", 0.2669, 0.25, 0.5635], ["Fe", "2e", 0.3459, 0.25, 0.9145], ["Fe", "4f", 0.393, 0.0024, 0.2338], ["P", "2e", 0.6142, 0.25, 0.4839], ["P", "2e", 0.684, 0.25, 0.0839], ["P", "2e", 0.9814, 0.25, 0.7849], ["O", "2e", 0.0749, 0.25, 0.6621], ["O", "2e", 0.0982, 0.25, 0.9181], ["O", "2e", 0.3128, 0.25, 0.1183], ["O", "2e", 0.4597, 0.25, 0.386], ["O", "2e", 0.552, 0.25, 0.6341], ["O", "2e", 0.6158, 0.25, 0.9309], ["O", "2e", 0.8632, 0.25, 0.0971], ["O", "4f", 0.123, 0.5444, 0.2098], ["O", "4f", 0.2883, 0.5511, 0.53], ["O", "4f", 0.3773, 0.5479, 0.8467]], "relaxed_in": "r²SCAN+U (U = 2.5 eV on Fe)", "before_relaxation": {"source": "a calculated one from the Materials Project", "space_group": "P2_1/m", "cell": {"a": 8.548, "b": 6.321, "c": 9.848, "beta": 94.79}, "sites": [["Fe", "2e", 0.0856, 0.25, 0.1162], ["Fe", "2e", 0.2676, 0.25, 0.5578], ["Fe", "2e", 0.3458, 0.25, 0.9089], ["Fe", "4f", 0.3859, 0.0006, 0.2337], ["P", "2e", 0.6101, 0.25, 0.4803], ["P", "2e", 0.6816, 0.25, 0.0838], ["P", "2e", 0.9783, 0.25, 0.7779], ["O", "2e", 0.0687, 0.25, 0.6521], ["O", "2e", 0.0949, 0.25, 0.9107], ["O", "2e", 0.3084, 0.25, 0.1113], ["O", "2e", 0.4527, 0.25, 0.3836], ["O", "2e", 0.5508, 0.25, 0.6314], ["O", "2e", 0.6189, 0.25, 0.9294], ["O", "2e", 0.862, 0.25, 0.1005], ["O", "4f", 0.1249, 0.5464, 0.2145], ["O", "4f", 0.2917, 0.5543, 0.5382], ["O", "4f", 0.3825, 0.5477, 0.8492]]}}, "notes_on_the_results": {"notes": ["DFT reaches this structure both by itself and after a learned potential has taken the relaxation's first steps. No distortion of lower symmetry was looked for, except any that an order of spins or orbitals brings, so the crystal may be unstable against one.", "Through its 5 to 6 O, each Fe shares edges with 0 to 4 Fe and 0 to 1 P, and corners with 0 to 4 Fe (Fe–O–Fe 109 to 119°) and 3 to 5 P. Through its 4 O, P1 shares an edge with 1 Fe, and corners with 6 Fe. Through its 4 O, P2 shares corners with 8 Fe. Through its 4 O, P3 shares corners with 7 Fe.", "No other structure of this formula was found to lie lower.", "Occupations of the d shells' natural orbitals, out of 1 for each spin, with U = 2.5 eV on Fe: Fe1, majority 1.00 × 2, 0.99 × 3 and minority 0.28, 0.16, 0.12, 0.11, 0.10; Fe2, majority 1.00 × 3, 0.99, 0.97 and minority 0.94, 0.12, 0.07, 0.04, 0.03; Fe3, majority 1.00 × 2, 0.99 × 3 and minority 0.98, 0.11, 0.08, 0.06, 0.04; Fe4, majority 1.00 × 3, 0.99 × 2 and minority 0.99, 0.13, 0.06, 0.03 × 2.", "The electrons with a U may settle in several states, and this is the lowest that a search found in this cell."]}, "run_times": {"relaxation_and_ground_state": ["The learned potential PET-OMat, first guess at the structure, which DFT may not use (42 atoms): 11 s on 4 vCPUs (Intel Xeon).", "r²SCAN+U single point, 79 runs: from 24 s (42 atoms, 24 k-points, light settings) to 6.2 min (42 atoms, 72 k-points, spin-polarised) on 4 vCPUs, summing to 2.8 h.", "r²SCAN+U single point, 2 runs (spin-polarised): 9 s (42 atoms, 80 k-points) and 9 s (84 atoms, 40 k-points) on one H100 GPU.", "r²SCAN+U search for the lowest filling of the orbitals (42 atoms, 8 k-points, spin-polarised, light settings): 2.1 min on one H100 GPU.", "r²SCAN+U search for the lowest filling of the orbitals, 2 runs (spin-polarised, light settings): 7.9 min (84 atoms, 4 k-points) and 30 min (42 atoms, 8 k-points) on 4 vCPUs (Intel Xeon).", "r²SCAN+U relaxation, 2 runs (42 atoms, 18 k-points, spin-polarised): 2.1 min (7 steps) and 2.6 min (10 steps) on 4 vCPUs.", "r²SCAN+U relaxation, 4 runs (spin-polarised): from 24 s (42 atoms, 48 k-points, 2 steps) to 5.9 min (42 atoms, 48 k-points, 8 steps) on 16 vCPUs, summing to 9.4 min.", "r²SCAN+U single point with band energies (84 atoms, 40 k-points, bands at 37 k-points, spin-polarised): 10 min on 16 vCPUs (AMD EPYC 7R43).", "r²SCAN+U single point with band energies (84 atoms, 40 k-points, bands at 23 k-points, spin-polarised): 9 s on one H100 GPU.", "Together these used 19 vCPU-hours and 2.6 min of an H100."]}}